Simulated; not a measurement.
{"formula": "Mg3As2", "space_group": "Ia-3", "property": "point defect", "of": {"defect": "As vacancy", "site": ["As", "8a", 0, 0, 0]}, "method": {"name": "DD-RSH-CAM supercell at one k-point, with the atoms held where r²SCAN left them after a search in PBEsol, and corrected for its size", "program": "VASP 6.6.1, with our DFT code for the band gap and the permittivities, and pydefect 0.10.1 for the correction", "known_error": "Seven anion vacancies' levels were 0.2 eV from measured ones on average."}, "notes": ["The remaining notes are on the crystal's structure and ground state.", "The gap in r²SCAN is typically 20 to 30% too narrow, by our tests."], "caution": "Some of these results are doubtful; see the notes after them.", "structure": {"cell": {"a": 12.362}, "sites": [["Mg", "48e", 0.105, 0.1357, 0.6295], ["As", "8a", 0, 0, 0], ["As", "24d", 0.2722, 0, 0.25]], "relaxed_in": "r²SCAN", "starting_structure": "a calculated one from the Materials Project"}, "values": {"host_band_gap_eV": 2.32, "stable_charges": [3, 2, 1, 0, -1], "transition_levels": [{"charges": "+3/+2", "above_valence_band_eV": 0.67, "below_conduction_band_eV": 1.65}, {"charges": "+2/+1", "above_valence_band_eV": 0.74, "below_conduction_band_eV": 1.58}, {"charges": "+1/0", "above_valence_band_eV": 2.05, "below_conduction_band_eV": 0.28}, {"charges": "0/-1", "above_valence_band_eV": 2.19, "below_conduction_band_eV": 0.13}]}, "ground_state": {"method": "r²SCAN", "program": "our DFT code", "energy_above_hull_meV_per_atom": 0, "magnetic_order": "none"}, "notes_on_the_results": {"notes": ["Charges from +3 to −1 were calculated, in a supercell of 80 atoms whose images lie 12.4 Å apart. There, at one mean-value k-point, away from Γ, VASP relaxed 14 defect structures with PBEsol, and then, with r²SCAN, the best at each charge that the defect held. A relaxation stops, often at its first step in the second functional, once it is predicted to gain under 4 meV more in the first or 8 meV in the second, and that gain is counted. One that runs out of steps may have up to 50 meV left. The size correction (after Kumagai and Oba) uses a static permittivity of 11.7. Of two sites it is on the one that is lowest at a charge of +3, by 0.13 eV in PBEsol. Its other charges were started only there, and on another site its levels may differ.", "VASP then ran DD-RSH-CAM on five of the defect's structures and on the perfect cell, with the atoms held. Those are the states that were stable in r²SCAN or might become so, and the hybrid hasn't tested any other charge. The valence-band top is the perfect cell's highest level, moved by r²SCAN's step from its k-point to the true top, and the gap of 2.3 eV is DD-RSH-CAM's by our DFT code. DD-RSH-CAM's share of exact exchange falls from 100% at short range to 14% at long range, which is the inverse of the crystal's electronic permittivity, and is half way between at 0.4 Å.", "As the Fermi level rises through the gap, the defect's charge goes from +3 to +2, then +1, then 0, then −1. (+3/+2) lies 0.67 eV above the valence-band top and 1.65 eV below the conduction-band bottom. (+2/+1) lies 0.74 eV above the valence-band top and 1.58 eV below the conduction-band bottom. (+1/0) lies 2.05 eV above the valence-band top and 0.28 eV below the conduction-band bottom. (0/−1) lies 2.19 eV above the valence-band top and 0.13 eV below the conduction-band bottom.", "Counting from the valence-band top, the study from r²SCAN's energies, in HSE06's gap of 2.1 eV, has (+3/+2) at 0.38 eV; (+2/+1) at 0.56 eV; (+1/0) at 1.88 eV. That puts (+3/+2) 1.67 eV, (+2/+1) 1.49 eV and (+1/0) 0.17 eV below HSE06's conduction-band bottom.", "At a charge of +3, its 6 nearest Mg (at first 2.66 Å away) move about 0.55 Å outwards. At a charge of +2, with one unpaired electron, its 6 nearest Mg (at first 2.66 Å away) move about 0.25 Å outwards. At a charge of +1, its 6 nearest Mg (at first 2.66 Å away) move by under 0.05 Å on average. At a charge of 0, with one unpaired electron, its 6 nearest Mg (at first 2.66 Å away) move about 0.15 Å inwards. At a charge of −1, its 6 nearest Mg (at first 2.66 Å away) move about 0.3 Å inwards.", "The charges +2 and 0 are stable by 0.07 eV at most, which is within this method's error, so they may not all be stable."]}, "run_times": {"this_property": ["Our DFT code, r²SCAN DFPT permittivity and Born charges with their ground state (40 atoms, 3×3×3 k-mesh, further k-points of its own for the field's response): 42 s on 16 vCPUs (AMD EPYC).", "Our DFT code, RPA@r²SCAN dielectric matrix at one q-point with its ground state (40 atoms, 1 k-point, 3,941 empty bands, 100 eV screening cutoff): 6.7 min on 16 vCPUs (Intel Xeon).", "Our DFT code, DD-RSH-CAM single point (40 atoms, 2×2×2 k-mesh): 2.0 min on 32 vCPUs (Intel Xeon).", "Our DFT code, r²SCAN single point (40 atoms, 3×3×3 k-mesh): 24 s on 4 vCPUs (Intel Xeon).", "Our DFT code, HSE06 single point (40 atoms, 2×2×2 k-mesh): 64 s on 32 vCPUs (Intel Xeon).", "Our DFT code, r²SCAN single point with band energies (40 atoms, 3×3×3 k-mesh, bands at 4 k-points): 10 s on 16 vCPUs (Intel Xeon).", "Our DFT code, r²SCAN DFPT Γ-point phonons, permittivity and Born charges with their ground state (40 atoms, 3×3×3 k-mesh, further k-points of its own for the field's response): 2.6 min on 16 vCPUs (AMD EPYC).", "pydefect, finite-size charge corrections, 19 runs: 2 to 3 s each on 4 vCPUs (AMD EPYC), summing to 43 s.", "Its runs, timed or not, include those on the perfect crystal, and the semilocal search for the defect's structures."]}}